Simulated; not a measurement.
{"formula": "SrPtBi", "space_group": "P-6m2", "property": "relaxed structure and formation energy", "method": {"name": "r²SCAN+rVV10", "program": "dft", "known_error": "On compounds with a large volume per atom in our tests, it missed measured formation enthalpies by 0.06 eV per atom and volumes by 1.7% on average. Its competing phases and elements may have used any of our builds. Put on one zero, their energies agreed within 0.13 meV per atom in nine of ten, but about one magnetic run in fifty ended in another state."}, "notes": ["A learned potential took the relaxation's first steps, and DFT finished it. No distortion of lower symmetry was looked for, except any that an order of spins or orbitals brings, so the crystal may be unstable against one.", "The values with spin–orbit coupling rest on a further run, with no atom moved. All the others leave it out. In our tests on four compounds of Pb, formation energies lay 0.12 eV per atom below measured enthalpies on average without the coupling, and 0.03 below with it.", "The hull is built from a list of measured and predicted phases of these elements, in the same method. Most of those were relaxed by a learned potential and then loosely by DFT, which in a few left the potential's cell as it was.", "In our tests the cohesive energies of 22 transition metals missed by 0.4 eV per atom on average, and a compound carries its elements' errors in proportion.", "Without spin–orbit coupling, which lowers free atoms of Tl, Pb, Bi and Po, the cohesive energy is too high.", "The states at the Fermi level are averaged over about 0.1 eV.", "The formation energy is relative to fcc Sr (ferromagnetic in r²SCAN+rVV10, unlike the real metal; the moments lower that metal by about 8 meV per Sr atom), fcc Pt and rhombohedral Bi."], "values": {"formation_energy_eV_per_atom": -0.826, "energy_above_hull_meV_per_atom": 42, "cohesive_energy_eV_per_atom": 4.36, "band_gap_eV": 0.0, "states_at_fermi_level_per_eV_per_atom": 0.44, "unenhanced_sommerfeld_coefficient_mJ_per_K2_per_mol_of_atoms": 1.03, "density_g_per_cm3": 9.89, "volume_Å3_per_atom": 27.52, "magnetic_order": "none", "formation_energy_with_spin_orbit_eV_per_atom": -0.771, "band_gap_with_spin_orbit_eV": 0.0, "states_at_fermi_level_with_spin_orbit_per_eV_per_atom": 0.41, "dimensions_of_bonding": 3, "is_polar": false, "nearest_neighbours_Å": {"Pt–Bi": 2.71, "Sr–Bi": 3.47}, "neighbours": {"Sr": "6 Bi at 3.47 Å and 6 Pt at 3.47 Å", "Pt": "3 Bi at 2.71 Å and 6 Sr at 3.47 Å", "Bi": "3 Pt at 2.71 Å and 6 Sr at 3.47 Å"}, "lowest_mixture_of_other_formulas": [{"formula": "Sr3Pt2Bi3", "space_group": "Cmcm", "share_of_atoms": 0.727, "formation_energy_eV_per_atom": -0.887, "structure_is_from": "Alexandria"}, {"formula": "SrPt2", "space_group": "Fd-3m", "share_of_atoms": 0.182, "formation_energy_eV_per_atom": -0.928, "structure_is_from": "the Materials Project"}, {"formula": "PtBi2", "space_group": "Pbca", "share_of_atoms": 0.091, "formation_energy_eV_per_atom": -0.274, "structure_is_from": "the Materials Project"}], "energy_above_that_mixture_meV_per_atom": 13}, "structure": {"cell": {"a": 4.695, "c": 4.325}, "sites": [["Sr", "1a", 0, 0, 0], ["Pt", "1d", "1/3", "2/3", 0.5], ["Bi", "1f", "2/3", "1/3", 0.5]], "relaxed_in": "r²SCAN+rVV10", "before_relaxation": {"source": "a calculated one, made by putting other elements into a structure from the Materials Project or the Crystallography Open Database and relaxing it with the learned potential PET-OMat", "space_group": "P-6m2", "cell": {"a": 4.744, "c": 4.436}, "sites": [["Sr", "1a", 0, 0, 0], ["Pt", "1d", "1/3", "2/3", 0.5], ["Bi", "1f", "2/3", "1/3", 0.5]]}}, "notes_on_the_results": {"notes": ["The crystal lies 42 meV per atom above another structure of this formula, one from Alexandria in space group Pnma. That structure has a formation energy of −0.868 eV per atom and 25.6 Å³ per atom, and is listed with 12 atoms in its primitive cell. On its own mesh of k-points, that structure's gap is zero in r²SCAN+rVV10.", "No lower state came from starting with parallel or opposed spins."]}, "run_times": {"relaxation_and_ground_state": ["The learned potential PET-MAD, first guess at the structure, which DFT may not use (3 atoms): 10 s on 4 vCPUs (AMD EPYC).", "r²SCAN+rVV10 single point, 8 runs: from 4 s (3 atoms, 8×8×8 k-mesh, light settings) to 19 s (6 atoms, 256 k-points, spin-polarised, light settings) on 4 vCPUs (Intel Xeon), summing to 90 s.", "r²SCAN+rVV10 relaxation, 2 runs (3 atoms): 8 s (8×8×8 k-mesh, 6 steps) and 20 s (2,940 k-points, 7 steps) on 4 vCPUs.", "r²SCAN+rVV10 single point with band energies (3 atoms, 9×9×9 k-mesh, bands at 210 k-points): 9 s on 4 vCPUs (AMD EPYC).", "r²SCAN+rVV10 single point with density of states (3 atoms, 1,872 k-points): 10 s on 4 vCPUs (AMD EPYC).", "r²SCAN+rVV10+SOC single point with density of states (3 atoms, 1,872 k-points): 19 s on 4 vCPUs (AMD EPYC 9R45).", "Together these used 11 vCPU-minutes."]}}